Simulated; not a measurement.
{"formula": "Rb2Th(SH)2S2", "space_group": "C2/m", "property": "band gap", "method": {"name": "HSE06, without phonons or spin–orbit coupling, but for the values that name the coupling", "program": "dft", "known_error": "In our tests on 150 semiconductors to which it gave 1 to 4 eV, HSE06 missed the measured gap by 0.3 eV on average, and was up to about 1 eV too narrow in ionic ones."}, "notes": ["The change that spin–orbit coupling makes to the gap is from HSE06 made self-consistent with it."], "structure": {"cell": {"a": 15.443, "b": 4.105, "c": 7.718, "beta": 110}, "sites": [["Rb", "4i", 0.1344, 0, 0.5791], ["Th", "2a", 0, 0, 0], ["H", "4i", 0.2285, 0, 0.0546], ["S", "4i", 0.1956, 0, 0.1953], ["S", "4i", 0.4859, 0, 0.2309]], "relaxed_in": "r²SCAN+rVV10", "starting_structure": "a calculated one from the Alexandria database"}, "values": {"band_gap_eV": 3.44, "gap_type": "direct", "valence_top_at": "Γ", "conduction_bottom_at": "Γ", "least_direct_gap_eV": 3.44, "band_gap_with_spin_orbit_eV": 3.45, "least_direct_gap_with_spin_orbit_eV": 3.45}, "ground_state": {"method": "r²SCAN+rVV10", "program": "dft", "energy_above_hull_meV_per_atom": 70, "band_gap_eV": 2.88, "band_gap_with_spin_orbit_eV": 2.88, "magnetic_order": "none"}, "run_times": {"this_property": ["HSE06 single point with band energies (9 atoms, 48 k-points, bands at 5 k-points): 10 s on 16 vCPUs (AMD EPYC).", "HSE06 single point (9 atoms, 16 k-points): 9 s on 16 vCPUs (Intel Xeon).", "HSE06+SOC single point (9 atoms, 16 k-points): 47 s on 16 vCPUs (Intel Xeon).", "Together these used 18 vCPU-minutes."]}}